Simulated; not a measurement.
{"formula": "Na3BP2O8", "space_group": "C2/c", "property": "effective masses", "method": {"name": "r²SCAN without spin–orbit coupling or phonons, as the bare bands' conductivity masses, averaged over each edge's carriers at 300 K", "program": "The DFT code and BoltzTraP2 26.3.1", "known_error": "We have no test on bands as narrow as its holes', whose masses depend strongly on the functional, and whose real carriers often hop as small polarons, while in our tests the electrons' masses of 12 semiconductors were 8% off HSE06's."}, "notes": ["A carrier's mass is the harmonic mean over directions.", "The distance to the next band is the least at one k-point, among the states within 0.1 eV of the edge.", "Values are capped at 50 mₑ. A heavier mass is only rough, and the interpolation's noise can make it far too light.", "The remaining notes are on the crystal's structure and ground state.", "The gap in r²SCAN is typically 20 to 30% too narrow, by our tests."], "structure": {"cell": {"a": 12.571, "b": 10.264, "c": 10.155, "beta": 92.29}, "sites": [["Na", "4e", 0, 0.0403, 0.25], ["Na", "4e", 0, 0.6491, 0.25], ["Na", "8f", 0.0877, 0.3854, 0.3808], ["Na", "8f", 0.2467, 0.391, 0.7317], ["B", "8f", 0.1343, 0.1104, 0.9988], ["P", "8f", 0.0857, 0.142, 0.5421], ["P", "8f", 0.16, 0.3708, 0.0614], ["O", "8f", 0.035, 0.1235, 0.9196], ["O", "8f", 0.0954, 0.1606, 0.3957], ["O", "8f", 0.0969, 0.4411, 0.1627], ["O", "8f", 0.1297, 0.401, 0.9198], ["O", "8f", 0.1316, 0.2502, 0.6249], ["O", "8f", 0.1349, 0.0059, 0.5881], ["O", "8f", 0.1514, 0.2196, 0.0901], ["O", "8f", 0.2193, 0.0953, 0.9056]], "relaxed_in": "r²SCAN", "starting_structure": "a measured one from the Crystallography Open Database"}, "values": {"electron_mass_mₑ": 0.56, "electron_masses_by_direction_mₑ": {"at 17° from the normal to the bc plane": 0.55, "along b": 0.56, "at 17° from c": 0.58}, "electron_density_of_states_mass_mₑ": 0.56, "effective_density_of_conduction_states_at_300_K_per_cm3": 1e+19, "conduction_bottom_at": "Γ", "distance_to_the_next_conduction_band_eV": 1.11, "hole_mass_mₑ": 10, "hole_masses_by_direction_mₑ": {"at 4° from a": 6.3, "along b": 8.3, "at 4° from the normal to the ab plane": "over 50"}, "hole_density_of_states_mass_mₑ": 13, "effective_density_of_valence_states_at_300_K_per_cm3": 1.2e+21, "valence_top_at": "Γ", "distance_to_the_next_valence_band_eV": 0.0}, "ground_state": {"method": "r²SCAN", "program": "dft", "energy_above_hull_meV_per_atom": 0, "magnetic_order": "none"}, "notes_on_the_results": {"notes": ["Holes, whose edge lies at Γ: 6.33 mₑ at 4° from a, 8.34 along b and 80 at 4° from the normal to the ab plane, with a harmonic mean of 10.3. Their density-of-states mass, with all bands and valleys, is 13.4 mₑ. At the edge's own wavevector, the next band lies 0.04 eV lower. Among the states within 0.1 eV of the edge, that vertical distance falls to zero."]}, "run_times": {"this_property": ["r²SCAN single point with band energies, 5 runs (56 atoms, 18 k-points): from 13 s (bands at 24 k-points) to 2.0 min (bands at 320 k-points) on 16 vCPUs (AMD EPYC), summing to 6.5 min.", "BoltzTraP2, band interpolation and Boltzmann transport (56 atoms, 12 bands, 341 irreducible k-points): 4 s on 4 vCPUs (AMD EPYC).", "Together these used 1.7 vCPU-hours."]}}